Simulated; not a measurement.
{"formula": "InAl2Sb3", "space_group": "Cc", "property": "quasiparticle band gap", "method": {"name": "G₀W₀ from r²SCAN, without phonons or spin–orbit coupling, but for the values that name the coupling", "program": "dft", "known_error": "In our tests on 16 semiconductors with heavy atoms, none an oxide, G₀W₀ from r²SCAN missed the measured band gap by 0.2 eV on average without spin–orbit coupling, and by 0.13 with it."}, "notes": ["For the gap with spin–orbit coupling, each band edge is moved as the coupling moves it in r²SCAN.", "The DFT code gives the quasiparticle levels, and our own scripts extrapolate them in plane waves and k-points and interpolate them onto a denser mesh of k-points."], "values": {"band_gap_eV": 1.77, "gap_type": "direct", "valence_top_at": "Γ", "conduction_bottom_at": "Γ", "least_direct_gap_eV": 1.77, "numerical_error_eV": 0.06, "quasiparticle_weight_at_valence_top": 0.77, "quasiparticle_weight_at_conduction_bottom": 0.78, "gap_between_the_same_states_in_r²SCAN_eV": 1.35, "gap_between_the_same_states_with_bare_exchange_eV": 6.0, "band_gap_with_spin_orbit_eV": 1.56, "least_direct_gap_with_spin_orbit_eV": 1.56}, "structure": {"cell": {"a": 7.675, "b": 13.308, "c": 7.675, "beta": 109.31}, "sites": [["In", "4a", 0, 0.0856, 0], ["Al", "4a", 0.0003, 0.253, 0.5006], ["Al", "4a", 0.0006, 0.4171, 1.0001], ["Sb", "4a", 0.1111, 0.4177, 0.3686], ["Sb", "4a", 0.1311, 0.2583, 0.8701], ["Sb", "4a", 0.1344, 0.0909, 0.3869]], "relaxed_in": "r²SCAN+rVV10", "starting_structure": "a calculated one from the Alexandria database"}, "ground_state": {"method": "r²SCAN+rVV10", "program": "dft", "energy_above_hull_meV_per_atom": 1, "band_gap_eV": 1.33, "band_gap_with_spin_orbit_eV": 1.12, "magnetic_order": "none"}, "notes_on_the_results": {"notes": ["G₀W₀ starts from r²SCAN without rVV10, whose gap on this structure is 1.35 eV.", "On 18 k-points, with the screening and the empty bands cut off at 100 eV, G₀W₀'s gap is an unconverged 1.71 eV. Extrapolating the mesh, from 8 and 18 points, changes that by +0.04 eV. Extrapolating the basis, by runs with harder PAW files and cutoffs of up to 260 eV on a coarser mesh, and by a remainder that is fitted to higher cutoffs in small cells, changes it by +0.01 eV. The numerical error is about ±0.06 eV, mostly from the basis."]}, "run_times": {"this_property": ["G₀W₀@r²SCAN quasiparticle energies with their ground state, 4 runs (12 atoms): from 10 s (1 k-point, 904 bands, 100 eV screening cutoff) to 40 s (2×2×2 k-mesh, 904 bands, 100 eV screening cutoff) on 4 vCPUs, summing to 1.9 min.", "G₀W₀@r²SCAN quasiparticle energies with their ground state, 2 runs (12 atoms): 31 s (18 k-points, 904 bands, 100 eV screening cutoff) and 41 s (1 k-point, 3,627 bands, 260 eV screening cutoff) on 16 vCPUs (AMD EPYC).", "r²SCAN+rVV10 single point with band energies, 2 runs (12 atoms, 3×3×3 k-mesh): 9 s (bands at 1 k-point) and 12 s (bands at 6 k-points) on 4 vCPUs (AMD EPYC).", "r²SCAN single point, 2 runs (12 atoms): 11 s (3×3×3 k-mesh) and 29 s (5×5×5 k-mesh) on 4 vCPUs (AMD EPYC).", "r²SCAN single point with band energies (12 atoms, 3×3×3 k-mesh, bands at 72 k-points): 20 s on 16 vCPUs (AMD EPYC).", "r²SCAN single point with band energies, 2 runs (12 atoms, 3×3×3 k-mesh): 13 s (bands at 8 k-points) and 20 s (bands at 27 k-points) on 4 vCPUs (AMD EPYC).", "r²SCAN+SOC single point with band energies (12 atoms, 3×3×3 k-mesh, with a search for the band edges over many further k-points): 15 s on 16 vCPUs (AMD EPYC).", "r²SCAN single point with band energies (12 atoms, 3×3×3 k-mesh, bands at 1 k-point): 10 s on 4 vCPUs (Intel Xeon).", "Together these used 43 vCPU-minutes."]}}